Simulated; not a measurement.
{"formula": "MnOF", "space_group": "R-3m", "property": "effective masses", "method": {"name": "r²SCAN+U without spin–orbit coupling or phonons, as the bare bands' conductivity masses, averaged over each edge's carriers at 300 K", "program": "The DFT code and BoltzTraP2 26.3.1", "known_error": "We have no test on magnets, whose masses depend strongly on the functional and the U."}, "notes": ["A carrier's mass is the harmonic mean over directions.", "The distance to the next band is the least at one k-point, among the states within 0.1 eV of the edge.", "The moments are held in their order, which a real crystal may have lost at 300 K. Another order, even of nearly the same energy, can halve or double a heavy mass.", "These masses can depend strongly on the U, and with the same U two codes differed by a quarter in one of our tests. Real carriers in such a crystal may hop as small polarons, which are left out.", "Coordinates of k are in the reciprocal axes of the conventional cell.", "The remaining notes are on the crystal's structure and ground state.", "In our tests on oxides, the gap in r²SCAN with a U missed measured ones by 0.5 eV on average, and was about as often too wide as too narrow.", "r²SCAN+U can choose the wrong magnetic order, or give one to a crystal that really has none."], "caution": "Some of these results are doubtful; see the notes after them.", "structure": {"cell": {"a": 3.694, "c": 15.451}, "sites": [["Mn", "6c", 0, 0, 0.2397], ["O", "6c", 0, 0, 0.121], ["F", "6c", 0, 0, 0.3666]], "relaxed_in": "r²SCAN+U (U = 1.7 eV on Mn)", "starting_structure": "a calculated one from the Open Quantum Materials Database"}, "values": {"electron_mass_mₑ": 0.89, "electron_masses_by_direction_mₑ": {"in the ab plane": 0.6, "along c": 26}, "electron_density_of_states_mass_mₑ": 2.0, "effective_density_of_conduction_states_at_300_K_per_cm3": 7e+19, "conduction_bottom_at": "zone-boundary point k = (0, 0, 1.5)", "distance_to_the_next_conduction_band_of_its_spin_eV": 2.99, "hole_mass_mₑ": 2.2, "hole_masses_by_direction_mₑ": {"in the ab plane": 1.6, "along c": 12}, "hole_density_of_states_mass_mₑ": 5.1, "effective_density_of_valence_states_at_300_K_per_cm3": 2.9e+20, "valence_top_at": "zone-boundary point k = (0, 0, 1.5)", "distance_to_the_next_valence_band_of_its_spin_eV": 0.0}, "ground_state": {"method": "r²SCAN+U", "program": "dft", "energy_above_hull_meV_per_atom": 235, "magnetic_order": "antiferromagnetic"}, "notes_on_the_results": {"notes": ["Two bands of one spin meet at the valence top, to within 5 meV.", "The gap of these bands, 0.95 eV, is well under HSE06's, 2.32, but HSE06 can overstate the gaps of such compounds, so either may be the nearer.", "The remaining notes are on the crystal's structure and ground state.", "Another structure of this formula, one from the Materials Project in space group Cmmm, lies 222 meV per atom below the crystal."]}, "run_times": {"this_property": ["r²SCAN+U single point with band energies, 5 runs (6 atoms, 700 k-points, spin-polarised): from 10 s (bands at 2 k-points) to 30 s (bands at 127 k-points) on 4 vCPUs (Intel Xeon), summing to 1.8 min.", "r²SCAN+U single point with band energies, 2 runs (6 atoms, 700 k-points, bands at 320 k-points, spin-polarised): 15 s each on 16 vCPUs (Intel Xeon).", "BoltzTraP2, band interpolation and Boltzmann transport (6 atoms, 6 bands, 427 irreducible k-points): 41 s on 4 vCPUs (Intel Xeon).", "Together these used 18 vCPU-minutes."]}}